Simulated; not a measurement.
{"formula": "PdV2O6", "space_group": "C2/c", "property": "Seebeck coefficient against doping and temperature", "of": {"carriers": "holes"}, "method": {"name": "Boltzmann equation at a constant relaxation time, on r²SCAN's bands with spin–orbit coupling", "program": "The DFT code and BoltzTraP2 26.3.1", "known_error": "In our tests on 18 doped crystals with gaps under 1 eV in r²SCAN, it missed 76 measured coefficients by 24 μV/K in the median, and nine in ten by under 100."}, "notes": ["BoltzTraP2 interpolated the bands from 136 k-points that symmetry leaves distinct, and misses further points near the edges by about 1 meV.", "Each mass is that of one parabolic band with as many holes and the same conductivity or Seebeck coefficient. Those are of the holes alone, and count the undoped crystal's own among them.", "The values without an axis are for grains of all orientations side by side. In so low a symmetry the axes are the conductivity's principal ones, which are found anew at each doping and temperature.", "While one sign of carrier conducts, the coefficient depends on how the relaxation time changes with energy, and not on its length. The second set of values has scattering in proportion to the density of states, which in doped crystals missed measurements by more, nearly always falling short, and sometimes had the wrong sign.", "The highest power factor is sought among the dopings of 10¹⁷ to 10²¹ per cm³ that give the coefficient the carriers' own sign, and leave the Fermi level within 0.5 eV of the gap.", "Doping only moves the Fermi level in the static crystal's bands, which is crude at 10²¹ per cm³. Phonon drag and polarons are left out, and whether the crystal can be so doped or so heated isn't calculated."], "caution": "Some of these results are doubtful; see the notes after them.", "values": {"net_doping_per_cm3": [1e+18, 1e+19, 1e+20, 1e+21], "seebeck_coefficient_microvolt_per_K": {"300 K": [602, 404, 214, 73], "600 K": [659, 496, 301, 124], "900 K": [240, 432, 343, 154]}, "seebeck_coefficient_with_scattering_by_density_of_states_microvolt_per_K": {"300 K": [540, 342, 156, 29], "600 K": [609, 441, 248, 100], "900 K": [292, 424, 312, 146]}, "seebeck_coefficient_by_axis_microvolt_per_K": {"best conducting": {"300 K": [611, 414, 226, 92], "600 K": [686, 517, 322, 144], "900 K": [320, 471, 362, 170]}, "second": {"300 K": [582, 384, 192, 19], "600 K": [603, 446, 249, 49], "900 K": [74, 326, 276, 74]}, "third": {"300 K": [596, 398, 206, 36], "600 K": [601, 462, 264, 66], "900 K": [37, 317, 291, 92]}}, "conductivity_over_relaxation_time_1e18_per_ohm_m_s": {"300 K": [0.013, 0.13, 1.2, 9.6], "600 K": [0.011, 0.1, 1.0, 8.4], "900 K": [0.067, 0.11, 0.87, 7.6]}, "conductivity_over_relaxation_time_by_axis_1e18_per_ohm_m_s": {"best conducting": {"300 K": [0.023, 0.23, 2.3, 21], "600 K": [0.022, 0.21, 2.1, 20], "900 K": [0.14, 0.25, 2.0, 19]}, "second": {"300 K": [0.0098, 0.097, 0.91, 4.6], "600 K": [0.0064, 0.06, 0.57, 3.2], "900 K": [0.035, 0.053, 0.37, 2.4]}, "third": {"300 K": [0.0057, 0.057, 0.55, 3.5], "600 K": [0.0043, 0.04, 0.38, 2.5], "900 K": [0.027, 0.038, 0.27, 1.9]}}, "undoped_seebeck_coefficient_microvolt_per_K": {"600 K": 214, "900 K": 196}, "undoped_seebeck_coefficient_with_scattering_by_density_of_states_microvolt_per_K": {"600 K": 246, "900 K": 258}, "undoped_seebeck_coefficient_by_axis_microvolt_per_K": {"best conducting": {"600 K": 318, "900 K": 280}, "second": {"600 K": 102, "900 K": 25}, "third": {"600 K": -31, "900 K": -12}}, "undoped_conductivity_over_relaxation_time_1e18_per_ohm_m_s": {"600 K": 0.0031, "900 K": 0.064}, "undoped_conductivity_over_relaxation_time_by_axis_1e18_per_ohm_m_s": {"best conducting": {"600 K": 0.0058, "900 K": 0.13}, "second": {"600 K": 0.002, "900 K": 0.034}, "third": {"600 K": 0.0015, "900 K": 0.026}}, "undoped_carriers_of_each_sign_per_cm3": {"600 K": 1.9e+17, "900 K": 4.9e+18}, "fermi_level_below_the_valence_band_top_eV": {"300 K": [-0.12, -0.06, 0.01, 0.13], "600 K": [-0.29, -0.18, -0.05, 0.11], "900 K": [-0.36, -0.3, -0.13, 0.08]}, "conductivity_mass_in_electron_masses": {"300 K": [2.2, 2.2, 2.3, 2.9], "600 K": [2.7, 2.7, 2.8, 3.3], "900 K": [3.2, 3.2, 3.3, 3.7]}, "seebeck_mass_in_electron_masses": {"300 K": [2.3, 2.3, 2.3, 2.5], "600 K": [2.4, 2.4, 2.4, 2.3], "900 K": [2.2, 2.2, 2.2, 2.1]}, "highest_power_factor_over_relaxation_time_1e10_W_per_m_K2_s": {"300 K": 6.5, "600 K": 14, "900 K": 19}, "doping_at_that_power_factor_per_cm3": {"300 K": 3e+20, "600 K": 6e+20, "900 K": 7e+20}, "seebeck_coefficient_at_that_power_factor_microvolt_per_K": {"300 K": 138, "600 K": 165, "900 K": 178}, "gap_of_these_bands_eV": 0.78}, "structure": {"cell": {"a": 10.116, "b": 8.434, "c": 5.916, "beta": 96.75}, "sites": [["Pd", "4e", 0, 0.0607, 0.25], ["V", "8f", 0.1991, 0.4038, 0.2287], ["O", "8f", 0.1351, 0.1081, 0.7385], ["O", "8f", 0.1426, 0.2191, 0.2374], ["O", "8f", 0.1453, 0.4905, 0.9598]], "relaxed_in": "r²SCAN", "starting_structure": "a calculated one from the Alexandria database"}, "ground_state": {"method": "r²SCAN", "program": "dft", "energy_above_hull_meV_per_atom": 21, "magnetic_order": "none"}, "notes_on_the_results": {"notes": ["The undoped crystal's own electrons and holes change the coefficient by 10 μV/K or more up to 10¹⁸ per cm³ at 600 K and up to 10¹⁹ at 900 K, and the second set's often at heavier doping and lower temperature too. Those values hang on the gap, and on giving electrons and holes the same relaxation time. r²SCAN usually makes a gap too narrow. HSE06 gives these bands a gap of 1.99 eV.", "The bands have a gap of 0.78 eV, against a gap of 0.80 eV without spin–orbit coupling.", "Within 0.3 eV of their top, the valence bands have maxima at Γ (one valley).", "The undoped values hang on the gap, and the coefficient above all on the assumption that electrons and holes have the same relaxation time. At 300 K the gap is too wide for the sums to give them.", "The remaining notes are on the crystal's structure and ground state.", "Learned potentials relaxed some other structures of this formula and put them higher, and DFT didn't calculate them, so one may still be lower.", "In our tests on compounds of Rh, Ir, Pd, Pt or Au with oxygen or a halogen, so narrow a gap in r²SCAN was typically 45 to 65% narrower than HSE06's, which may itself be too wide."]}, "run_times": {"this_property": ["r²SCAN+SOC single point with band energies, 2 runs (18 atoms, 80 k-points): 32 s (bands at 55 k-points) and 36 s (bands at 105 k-points) on 16 vCPUs (AMD EPYC).", "BoltzTraP2, band interpolation and Boltzmann transport (18 atoms, 13 bands, 136 irreducible k-points): 5 s on 4 vCPUs (AMD EPYC).", "BoltzTraP2, band interpolation and search for valleys (18 atoms, 13 bands, 136 irreducible k-points): 3 s on 4 vCPUs (AMD EPYC).", "Together these used 19 vCPU-minutes."]}}